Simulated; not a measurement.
{"formula": "Ba3Rh7B2", "space_group": "R-3m", "property": "electric field gradients and quadrupole couplings", "method": {"name": "r²SCAN", "program": "dft", "known_error": "In our tests on 74 crystals, 83 quadrupole couplings of various elements lay typically 10% from the measured ones, and within 25% four times in five, though small ones can be far off."}, "notes": ["The gradients are for atoms at rest. Vzz is the tensor's principal value of largest size. A coupling is the size of eQVzz/h, for the isotope's tabulated quadrupole moment Q (Stone, IAEA, INDC(NDS)-0833, 2021). A site's number counts its element's sites in the structure's order."], "values": {"sites": {"Ba1": {"Vzz_1e21_V_per_m2": 26.4, "asymmetry": 0.0, "isotope": "137Ba", "quadrupole_coupling_size_MHz": 150, "highest_NQR_line_MHz": 75.2}, "Ba2": {"Vzz_1e21_V_per_m2": 1.12, "asymmetry": 0.0, "isotope": "137Ba", "quadrupole_coupling_size_MHz": 6.4, "highest_NQR_line_MHz": 3.2}, "Rh1": {"Vzz_1e21_V_per_m2": -9.95, "asymmetry": 0.0}, "Rh2": {"Vzz_1e21_V_per_m2": -9.16, "asymmetry": 0.15}, "B": {"Vzz_1e21_V_per_m2": -0.6, "asymmetry": 0.0, "Vzz_axis": "along c", "isotope": "11B", "quadrupole_coupling_size_MHz": 0.591, "highest_NQR_line_MHz": 0.296}}}, "structure": {"cell": {"a": 5.632, "c": 22.891}, "sites": [["Ba", "3a", 0, 0, 0], ["Ba", "6c", 0, 0, 0.1446], ["Rh", "3b", 0, 0, 0.5], ["Rh", "18h", 0.1603, 0.8397, 0.3966], ["B", "6c", 0, 0, 0.3304]], "relaxed_in": "r²SCAN", "starting_structure": "a calculated one from the Open Quantum Materials Database"}, "ground_state": {"method": "r²SCAN", "program": "dft", "energy_above_hull_meV_per_atom": 0, "magnetic_order": "none"}, "notes_on_the_results": {"notes": ["By Löwdin's projections, B's p orbital along the axis of Vzz holds 0.88 electrons, and the two across it 0.74 each on average. These counts move charge from anions to cations, so they compare only between sites with like neighbours, and to about 0.03 electron. In our tests an imbalance of under 0.2 electron followed the gradient poorly.", "At Ba1, Ba2, Rh1 and Rh2, a coarser mesh of k-points may change the gradient by up to a quarter, or by 0.04 × 10²¹ V/m² where it is small."]}, "run_times": {"this_property": ["r²SCAN single point with electric field gradients (12 atoms, 1,323 k-points): 15 s on 16 vCPUs (AMD EPYC).", "r²SCAN single point with electric field gradients (12 atoms, 500 k-points): 20 s on 4 vCPUs (AMD EPYC).", "r²SCAN single point (12 atoms, 500 k-points): 32 s on 4 vCPUs (AMD EPYC).", "Together these used 7.5 vCPU-minutes."]}}